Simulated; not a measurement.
{"formula": "Pd2PtCu5", "space_group": "I4/mmm", "property": "plasma frequency and Fermi velocity", "method": {"name": "r²SCAN", "program": "The DFT code and BoltzTraP2 26.3.1", "known_error": "In our tests on 28 metals, its plasma frequencies missed the measured ones by 13% in the median and were mostly too high, most of all in the magnets Fe and FeSn, at 1.7 and 2.6 times the measured."}, "notes": ["BoltzTraP2 interpolated the bands from 3159 irreducible k-points. The sums over the Fermi surface are at 300 K, without spin–orbit coupling. The plasma frequency is Drude's, unscreened. All electrons are taken to have one mean free path λ, which isn't calculated. Correlations that make electrons heavier are left out."], "structure": {"cell": {"a": 3.823, "c": 14.113}, "sites": [["Pd", "4e", 0, 0, 0.2497], ["Pt", "2a", 0, 0, 0], ["Cu", "2b", 0, 0, 0.5], ["Cu", "8g", 0, 0.5, 0.1224]], "relaxed_in": "r²SCAN", "starting_structure": "a calculated one from the Alexandria database"}, "values": {"plasma_frequency_eV": 5.26, "rms_fermi_velocity_1e5_m_per_s": 6.43, "resistivity_times_mean_free_path_1e-16_ohm_m2": 12.3, "lowest_plasma_frequency_eV": 5.07, "highest_plasma_frequency_eV": 5.36, "resistivity_times_mean_free_path_along_best_axis_1e-16_ohm_m2": 11.7, "resistivity_times_mean_free_path_along_worst_axis_1e-16_ohm_m2": 13.9}, "ground_state": {"method": "r²SCAN", "program": "dft", "energy_above_hull_meV_per_atom": 10, "magnetic_order": "none"}, "notes_on_the_results": {"notes": ["The plasma frequency is 5.36 eV in the ab plane and 5.07 along c, with a root mean square of 5.26. On their own k-mesh, these sums have 0.33 states per eV and atom at the Fermi level.", "The resistivity times λ is 11.7 × 10⁻¹⁶ Ω m² in the ab plane and 13.9 along c, with a harmonic mean of 12.3."]}, "run_times": {"this_property": ["r²SCAN single point with band energies, 2 runs (8 atoms, 400 k-points): 15 s (bands at 87 k-points) and 25 s (bands at 180 k-points) on 4 vCPUs (AMD EPYC).", "r²SCAN single point with band energies, 11 runs (8 atoms, 400 k-points): from 11 s (bands at 320 k-points) to 16 s (bands at 525 k-points) on 16 vCPUs (AMD EPYC), summing to 2.4 min.", "BoltzTraP2, band interpolation and Boltzmann transport, 5 runs (8 atoms, 7 bands): from 8 s (87 irreducible k-points) to 73 s (3,159 irreducible k-points) on 4 vCPUs (AMD EPYC), summing to 2.2 min.", "Together these used 49 vCPU-minutes."]}}